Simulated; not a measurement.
{"material": "amorphous Hf₀.₉Ti₀.₁O₂ on monolayer MoS₂", "family": "amorphous insulators on monolayer channels", "design": {"channel": "MoS2", "host": "Hf", "guest": "Ti", "share": 0.1, "nitrogen": 0}, "what": "one periodic stack of amorphous Hf₀.₉Ti₀.₁O₂ and monolayer MoS₂, with two interfaces", "formula": "Hf33Mo12Ti4H8O78S24", "method": "A stack is periodic, with one perfect trigonal prismatic sheet of 12 formula units between the two faces of a film of the insulator. The film was melted and quenched alone by the learned potential PET-MAD, with every mass set to 25 u, and four hydrogens on each face, which extra anions balance (two H₂O in an oxide). Restraints kept it within 21 Å, the anions apart, and each hydrogen on an anion near its face. That potential, with D3's dispersion, laid the sheet on the film and set the stack's height. Then r²SCAN+rVV10 relaxed its atoms for up to about eight steps at Γ, and r²SCAN at one other k-point lined up the sheet and the film's middle by the potentials at their atoms. The insulator's edges are medians over 6 cells of the glass alone, which PET-MAD quenched and r²SCAN relaxed. They are from PBE0 with 1/ε∞ of exact exchange, in one snapshot of PET-MAD's zero-point and 300 K vibrations. The sheet is cut from the 2H crystal, as r²SCAN+rVV10 relaxes that. Its edges are the free sheet's in HSE06, each moved as spin–orbit coupling moves r²SCAN's. The code is our DFT code, but for the crystal, the spin–orbit shifts and the glass's ε∞, which are VASP's.", "check_against_measurements": {"summary": "This method failed its check, against 20 barriers for holes by photoemission on MoS₂ and WS₂ of one or more layers. A change of insulator was 1.31 eV off (root mean square), where 0.5 was allowed and predicting no change gives 1.28. The values were 1.0 eV off, and the worst, one each of TiO₂ and ZnO, 2.5 eV. Three changes of channel on silica were 0.95 eV off, against 0.57. Six conduction edges by internal photoemission were from 0.4 eV too low to 1.4 eV too high. These figures are from before hydrogen was tethered to the anions in the melt. The channel's gap, which the barrier for electrons subtracts, is unchecked, as are the density, the permittivity and the bonds.", "properties": {}}, "caveats": ["The barriers rest on the dipoles of the film's faces, which the potential and the assumed amount of hydrogen set, and the standard errors leave that out. The potential feels no long-range field, and nothing keeps a film unpolarised. So a stack's barriers are for the film's middle, between faces whose own can differ by 2 eV. An insulator that is grown on a sheet may meet it quite differently, and its screening of the sheet's gap isn't included.", "A stack has a gap if r²SCAN gives it over 0.3 eV at its one k-point. The others are averaged in, and the mean is unsound if they are the majority.", "By our own rule, a cell is partly crystallised if its cations' strongest Bragg peak is over half a perfect crystal's. Glassy ones have 0.15 to 0.4 of it, and some lie between.", "The hybrid's gaps of these glasses can miss those of real films by about 2 eV either way. Silica's is 9.9 eV against a measured 8.9 (Afanas'ev and Stesmans, 2000).", "The quick quench leaves defects in some films, such as molecules of water, or silicon with under four anions."], "against_photoemission": "This very pair wasn't compared. In the check's HfO₂ on multilayer MoS₂, the barrier for holes is 0.19 eV above the median of 2 series of measurements (whose values span 0.2 eV). This design may miss by another amount.", "this_stack": {"electron_barrier_ev": 2.128, "hole_barrier_ev": 1.607, "r2scan_gap_at_one_k_point_ev": 2.132}, "mean_of_all_stacks": {"electron_barrier_ev": 1.972, "hole_barrier_ev": 1.765, "percent_with_a_gap": 100.0}, "partly_crystallised": false, "strongest_bragg_peak_of_the_cations": 0.33, "closest_pair_across_without_hydrogen": {"atoms": "S–O", "angstrom": 2.99}, "hydrogens_on_no_anion": 0, "oxygens_with_two_or_more_hydrogens": 1, "quench_ps": 14.4, "structure_from_learned_potential": {"lattice_angstrom": [[11.0, 0.0, 0.0], [-5.5, 9.526, 0.0], [0.0, 0.0, 23.974]], "sites_fractional": [["Mo", 0.1571, 0.6627, 0.0593], ["S", 0.8236, 0.3275, 0.9946], ["S", 0.8218, 0.3288, 0.1245], ["Mo", 0.3234, 0.9956, 0.0592], ["S", 0.9907, 0.6628, 0.9943], ["S", 0.9899, 0.6625, 0.1238], ["Mo", 0.1571, 0.1618, 0.0596], ["S", 0.8246, 0.8303, 0.9941], ["S", 0.8233, 0.8282, 0.1241], ["Mo", 0.3246, 0.4955, 0.0591], ["S", 0.9904, 0.1623, 0.9951], ["S", 0.9905, 0.1613, 0.1247], ["Mo", 0.4908, 0.829, 0.0589], ["S", 0.1551, 0.4936, 0.9956], ["S", 0.1581, 0.4967, 0.1244], ["Mo", 0.4888, 0.3271, 0.0582], ["S", 0.1569, 0.9959, 0.9946], ["S", 0.157, 0.9954, 0.1246], ["Mo", 0.6576, 0.6636, 0.0585], ["S", 0.3225, 0.3283, 0.994], ["S", 0.3247, 0.3291, 0.1238], ["Mo", 0.824, 0.9951, 0.0596], ["S", 0.491, 0.6626, 0.9941], ["S", 0.4912, 0.663, 0.1237], ["Mo", 0.6563, 0.1614, 0.0593], ["S", 0.3237, 0.8288, 0.9942], ["S", 0.324, 0.8297, 0.1241], ["Mo", 0.8233, 0.4952, 0.0588], ["S", 0.4902, 0.1607, 0.9939], ["S", 0.4897, 0.1624, 0.1237], ["Mo", 0.9901, 0.8295, 0.0593], ["S", 0.6568, 0.4957, 0.9937], ["S", 0.6543, 0.4946, 0.1217], ["Mo", 0.9892, 0.3275, 0.0603], ["S", 0.6582, 0.9961, 0.9945], ["S", 0.6568, 0.9954, 0.1242], ["O", 0.0255, 0.3268, 0.2516], ["Hf", 0.3559, 0.3206, 0.7495], ["Hf", 0.5491, 0.9905, 0.5817], ["O", 0.3533, 0.4954, 0.5711], ["O", 0.0758, 0.7715, 0.3197], ["O", 0.9338, 0.3565, 0.7939], ["O", 0.1526, 0.9985, 0.5916], ["O", 0.8913, 0.553, 0.6403], ["O", 0.7735, 0.556, 0.2396], ["O", 0.5692, 0.8558, 0.7561], ["O", 0.8041, 0.5286, 0.352], ["Hf", 0.7619, 0.8207, 0.5573], ["O", 0.0447, 0.2433, 0.6867], ["Hf", 0.0525, 0.3471, 0.3321], ["O", 0.9734, 0.9611, 0.3888], ["O", 0.945, 0.9179, 0.7], ["O", 0.1325, 0.2545, 0.3836], ["Hf", 0.2993, 0.83, 0.4692], ["Hf", 0.0554, 0.0798, 0.6479], ["O", 0.5203, 0.866, 0.3393], ["O", 0.8425, 0.2105, 0.3589], ["O", 0.6257, 0.1684, 0.8017], ["O", 0.9817, 0.2687, 0.4809], ["Hf", 0.5204, 0.5474, 0.6294], ["O", 0.731, 0.2754, 0.7024], ["Hf", 0.6662, 0.5635, 0.3023], ["O", 0.7211, 0.7136, 0.7356], ["O", 0.6653, 0.7449, 0.8414], ["Ti", 0.7807, 0.8061, 0.404], ["O", 0.2719, 0.478, 0.3275], ["O", 0.6516, 0.7066, 0.4667], ["O", 0.7406, 0.7179, 0.6343], ["O", 0.8515, 0.9805, 0.6133], ["O", 0.3025, 0.6021, 0.8883], ["O", 0.1531, 0.1223, 0.4823], ["O", 0.3586, 0.1488, 0.8011], ["O", 0.865, 0.7072, 0.4314], ["O", 0.3, 0.6766, 0.7691], ["O", 0.4985, 0.1319, 0.6258], ["Hf", 0.2972, 0.9982, 0.6534], ["O", 0.9056, 0.949, 0.5003], ["Ti", 0.4357, 0.1809, 0.3279], ["O", 0.0331, 0.446, 0.5801], ["O", 0.4498, 0.049, 0.2874], ["Ti", 0.4743, 0.6304, 0.5043], ["O", 0.6985, 0.1968, 0.4553], ["O", 0.2294, 0.7272, 0.3928], ["O", 0.5781, 0.8221, 0.5523], ["O", 0.7301, 0.4752, 0.8542], ["Hf", 0.0697, 0.9056, 0.5156], ["O", 0.1425, 0.2401, 0.5867], ["O", 0.6123, 0.9668, 0.6583], ["O", 0.5663, 0.3809, 0.7663], ["Hf", 0.4443, 0.6686, 0.3092], ["Hf", 0.7627, 0.3704, 0.7829], ["O", 0.1335, 0.8568, 0.444], ["O", 0.1549, 0.7643, 0.5365], ["O", 0.5292, 0.5927, 0.3674], ["Hf", 0.383, 0.7671, 0.698], ["O", 0.2076, 0.5976, 0.6594], ["O", 0.5538, 0.8935, 0.86], ["Hf", 0.7461, 0.5596, 0.4943], ["O", 0.4496, 0.5209, 0.7935], ["Hf", 0.5017, 0.1894, 0.46], ["Hf", 0.0273, 0.9297, 0.3149], ["O", 0.2375, 0.0313, 0.328], ["Hf", 0.3604, 0.3911, 0.3813], ["O", 0.7323, 0.1847, 0.5751], ["Hf", 0.6424, 0.0452, 0.3816], ["O", 0.381, 0.2206, 0.4025], ["Hf", 0.169, 0.404, 0.6349], ["O", 0.5774, 0.4135, 0.6517], ["O", 0.4426, 0.0045, 0.5125], ["O", 0.4738, 0.3611, 0.3103], ["O", 0.7563, 0.9694, 0.4174], ["O", 0.7482, 0.4202, 0.5495], ["O", 0.9074, 0.4997, 0.462], ["O", 0.4293, 0.9917, 0.4071], ["O", 0.6067, 0.5817, 0.5501], ["Hf", 0.6864, 0.3308, 0.6271], ["O", 0.248, 0.1343, 0.6913], ["Hf", 0.7253, 0.8708, 0.6887], ["O", 0.7963, 0.0513, 0.7435], ["Hf", 0.0948, 0.6552, 0.6098], ["Hf", 0.3048, 0.8768, 0.3296], ["O", 0.6366, 0.3988, 0.4424], ["O", 0.3695, 0.4477, 0.4633], ["O", 0.3007, 0.7287, 0.273], ["Hf", 0.9827, 0.1137, 0.4423], ["O", 0.347, 0.8509, 0.6187], ["Hf", 0.2853, 0.2947, 0.5242], ["O", 0.3667, 0.6944, 0.4805], ["Hf", 0.6108, 0.0713, 0.7313], ["Hf", 0.875, 0.336, 0.5235], ["O", 0.8433, 0.5784, 0.7566], ["Hf", 0.8875, 0.7027, 0.6903], ["Hf", 0.0154, 0.6664, 0.3932], ["O", 0.88, 0.0754, 0.8438], ["O", 0.5138, 0.7044, 0.6682], ["O", 0.1805, 0.2672, 0.7886], ["O", 0.0064, 0.4816, 0.3653], ["Hf", 0.9803, 0.2099, 0.7805], ["Ti", 0.7068, 0.9291, 0.8241], ["O", 0.1034, 0.7967, 0.6688], ["O", 0.396, 0.9616, 0.7208], ["O", 0.011, 0.0423, 0.2581], ["Hf", 0.659, 0.5807, 0.798], ["O", 0.5588, 0.6404, 0.2578], ["O", 0.6085, 0.2201, 0.3599], ["O", 0.3387, 0.4217, 0.6791], ["O", 0.4325, 0.2502, 0.5259], ["O", 0.8944, 0.7343, 0.5431], ["O", 0.7977, 0.7725, 0.3293], ["Hf", 0.7935, 0.3667, 0.3938], ["Hf", 0.4309, 0.6874, 0.8261], ["H", 0.9549, 0.3203, 0.2262], ["H", 0.0106, 0.1058, 0.2308], ["H", 0.7579, 0.5689, 0.2012], ["H", 0.2163, 0.6666, 0.2529], ["H", 0.2021, 0.5497, 0.8866], ["H", 0.2912, 0.0517, 0.7943], ["H", 0.4507, 0.1552, 0.8057], ["H", 0.7953, 0.5166, 0.8845]]}, "structure_after_r2scan": {"lattice_angstrom": [[11.0, 0.0, 0.0], [-5.5, 9.526, 0.0], [0.0, 0.0, 23.974]], "sites_fractional": [["Mo", 0.1072, 0.6832, 0.0553], ["S", 0.7747, 0.3496, 0.9899], ["S", 0.7731, 0.3491, 0.1202], ["Mo", 0.2739, 0.0162, 0.0549], ["S", 0.9407, 0.683, 0.9898], ["S", 0.9405, 0.6836, 0.12], ["Mo", 0.1075, 0.1832, 0.0553], ["S", 0.7734, 0.85, 0.9895], ["S", 0.7739, 0.8498, 0.1203], ["Mo", 0.274, 0.5164, 0.0553], ["S", 0.9409, 0.1837, 0.9902], ["S", 0.9401, 0.1822, 0.1204], ["Mo", 0.4407, 0.8497, 0.0548], ["S", 0.1066, 0.5161, 0.9907], ["S", 0.1078, 0.517, 0.1208], ["Mo", 0.44, 0.3492, 0.0549], ["S", 0.1072, 0.0168, 0.9898], ["S", 0.1073, 0.0158, 0.1201], ["Mo", 0.6072, 0.6838, 0.0551], ["S", 0.2734, 0.3498, 0.99], ["S", 0.2743, 0.3497, 0.1205], ["Mo", 0.7738, 0.0162, 0.055], ["S", 0.4403, 0.6827, 0.9899], ["S", 0.4407, 0.6837, 0.1204], ["Mo", 0.6071, 0.1828, 0.0549], ["S", 0.2738, 0.8491, 0.9897], ["S", 0.2743, 0.8501, 0.1202], ["Mo", 0.7739, 0.5164, 0.0549], ["S", 0.4405, 0.183, 0.9896], ["S", 0.4404, 0.1828, 0.1201], ["Mo", 0.9402, 0.8499, 0.0548], ["S", 0.6068, 0.5167, 0.9898], ["S", 0.6064, 0.5164, 0.1196], ["Mo", 0.9406, 0.3498, 0.0557], ["S", 0.6075, 0.0165, 0.9896], ["S", 0.6071, 0.0162, 0.1201], ["O", 0.042, 0.321, 0.2506], ["Hf", 0.3619, 0.3102, 0.751], ["Hf", 0.571, 0.9902, 0.5835], ["O", 0.3769, 0.4932, 0.571], ["O", 0.0943, 0.7636, 0.3223], ["O", 0.947, 0.3469, 0.8015], ["O", 0.1709, 0.9984, 0.5932], ["O", 0.9112, 0.5576, 0.6435], ["O", 0.7592, 0.5111, 0.2374], ["O", 0.6016, 0.8733, 0.7596], ["O", 0.8204, 0.5218, 0.3534], ["Hf", 0.7851, 0.8252, 0.5618], ["O", 0.0724, 0.2503, 0.6866], ["Hf", 0.0647, 0.3404, 0.3313], ["O", 0.9963, 0.9588, 0.3881], ["O", 0.9669, 0.9221, 0.7033], ["O", 0.1439, 0.2477, 0.3836], ["Hf", 0.3205, 0.8288, 0.473], ["Hf", 0.0768, 0.0827, 0.6496], ["O", 0.5241, 0.836, 0.3414], ["O", 0.8546, 0.2092, 0.3569], ["O", 0.6375, 0.1639, 0.7962], ["O", 0.0041, 0.2678, 0.4814], ["Hf", 0.5401, 0.5468, 0.6307], ["O", 0.7678, 0.2968, 0.7045], ["Hf", 0.6811, 0.5499, 0.3033], ["O", 0.748, 0.7228, 0.7439], ["O", 0.644, 0.7164, 0.8472], ["Ti", 0.7963, 0.8026, 0.4029], ["O", 0.2844, 0.4637, 0.3253], ["O", 0.657, 0.6984, 0.4593], ["O", 0.7626, 0.7178, 0.6389], ["O", 0.8747, 0.9831, 0.6155], ["O", 0.2519, 0.5332, 0.8829], ["O", 0.1659, 0.1182, 0.4826], ["O", 0.3806, 0.1582, 0.8085], ["O", 0.8846, 0.7075, 0.4322], ["O", 0.3197, 0.6689, 0.7692], ["O", 0.5358, 0.1311, 0.6399], ["Hf", 0.3181, 0.9962, 0.6571], ["O", 0.9162, 0.9434, 0.4988], ["Ti", 0.4517, 0.1712, 0.3333], ["O", 0.0542, 0.4499, 0.5817], ["O", 0.5042, 0.0382, 0.3034], ["Ti", 0.4929, 0.6248, 0.5033], ["O", 0.7287, 0.2111, 0.4627], ["O", 0.2487, 0.7223, 0.3963], ["O", 0.6046, 0.8298, 0.5522], ["O", 0.7242, 0.4578, 0.855], ["Hf", 0.0893, 0.9067, 0.5168], ["O", 0.1614, 0.24, 0.587], ["O", 0.6154, 0.9422, 0.659], ["O", 0.5777, 0.3802, 0.7608], ["Hf", 0.4567, 0.65, 0.3049], ["Hf", 0.7826, 0.3685, 0.7853], ["O", 0.1561, 0.8567, 0.4457], ["O", 0.1727, 0.7664, 0.5386], ["O", 0.5394, 0.5741, 0.3633], ["Hf", 0.4067, 0.7671, 0.6993], ["O", 0.2326, 0.6018, 0.6593], ["O", 0.5189, 0.8524, 0.8668], ["Hf", 0.7675, 0.5625, 0.4955], ["O", 0.4482, 0.5005, 0.7964], ["Hf", 0.5279, 0.1896, 0.462], ["Hf", 0.0443, 0.9205, 0.3155], ["O", 0.2665, 0.0186, 0.3209], ["Hf", 0.3699, 0.3789, 0.3813], ["O", 0.7542, 0.1885, 0.5789], ["Hf", 0.6457, 0.0348, 0.371], ["O", 0.392, 0.2067, 0.4032], ["Hf", 0.192, 0.4063, 0.635], ["O", 0.5945, 0.4089, 0.6455], ["O", 0.4635, 0.0062, 0.516], ["O", 0.4882, 0.3448, 0.3115], ["O", 0.7723, 0.9672, 0.4103], ["O", 0.7781, 0.4286, 0.5504], ["O", 0.93, 0.5025, 0.4622], ["O", 0.4537, 0.9816, 0.4114], ["O", 0.6322, 0.5943, 0.5499], ["Hf", 0.722, 0.3442, 0.6288], ["O", 0.268, 0.1327, 0.6927], ["Hf", 0.7476, 0.874, 0.6942], ["O", 0.8222, 0.0783, 0.7253], ["Hf", 0.1154, 0.6573, 0.612], ["Hf", 0.3248, 0.8598, 0.3316], ["O", 0.652, 0.4007, 0.4459], ["O", 0.3841, 0.4414, 0.4623], ["O", 0.3124, 0.7162, 0.2715], ["Hf", 0.9934, 0.1077, 0.442], ["O", 0.3659, 0.8536, 0.6182], ["Hf", 0.3008, 0.2901, 0.5243], ["O", 0.3786, 0.6881, 0.4872], ["Hf", 0.6317, 0.0847, 0.7219], ["Hf", 0.8951, 0.3344, 0.5242], ["O", 0.8577, 0.5743, 0.7601], ["Hf", 0.9092, 0.7067, 0.6955], ["Hf", 0.0353, 0.6626, 0.3964], ["O", 0.86, 0.0487, 0.8371], ["O", 0.5362, 0.6955, 0.6768], ["O", 0.1789, 0.2428, 0.7886], ["O", 0.0279, 0.4784, 0.3662], ["Hf", 0.9803, 0.1942, 0.78], ["Ti", 0.6785, 0.8984, 0.8322], ["O", 0.1247, 0.7982, 0.6719], ["O", 0.4099, 0.9533, 0.7227], ["O", 0.0359, 0.0455, 0.262], ["Hf", 0.6621, 0.5696, 0.799], ["O", 0.5808, 0.6299, 0.2559], ["O", 0.6215, 0.2185, 0.3714], ["O", 0.3593, 0.4191, 0.6792], ["O", 0.4481, 0.2461, 0.5267], ["O", 0.9141, 0.7377, 0.5446], ["O", 0.8195, 0.7648, 0.3283], ["Hf", 0.8156, 0.3639, 0.3963], ["Hf", 0.4085, 0.6463, 0.8337], ["H", 0.9769, 0.3168, 0.2229], ["H", 0.0387, 0.1162, 0.2376], ["H", 0.7219, 0.5087, 0.2009], ["H", 0.2258, 0.6568, 0.252], ["H", 0.1561, 0.4782, 0.8701], ["H", 0.3052, 0.0644, 0.816], ["H", 0.4691, 0.1552, 0.8078], ["H", 0.7721, 0.4859, 0.8902]]}, "definitions": "The barrier for holes is the channel's valence edge less the insulator's, and that for electrons is the insulator's conduction edge less the channel's. By our own rule, the glass's valence edge passes over one filled level for every 20 anions, which in oxides usually puts it 0.2 to 0.7 eV under the highest, and with nitrogen can put it further. Its conduction edge passes over up to as many empty levels that are spread over fewer than ten atoms.", "run_times": ["r²SCAN and HSE06 on the channel in our DFT code, 2 runs (3 to 12 atoms): 8 to 30 s each on 16 vCPUs (AMD EPYC, Intel Xeon).", "melt, quench and vibrations of the glass with PET-MAD, 6 runs (99 atoms): 1,401 to 1,451 s each on 4 vCPUs (AMD EPYC).", "r²SCAN relaxation of the glass in our DFT code, 6 runs (99 atoms): 182 to 562 s each on 16 vCPUs (AMD EPYC).", "levels of the glass in our DFT code, once with HSE06 and twice with dielectric-dependent PBE0, 6 runs (99 atoms): 435 to 839 s each on 16 vCPUs (AMD EPYC, Intel Xeon).", "melt and quench of the film with PET-MAD, 16 runs (123 atoms): 1,902 to 2,553 s each on 4 vCPUs (AMD EPYC).", "relaxation of the sheet on the film with PET-MAD and D3, 16 runs (159 atoms): 427 to 635 s each on 4 vCPUs (AMD EPYC).", "r²SCAN+rVV10 relaxation of the stack in our DFT code, 16 runs (159 atoms): 98 to 175 s each on 16 vCPUs (AMD EPYC, Intel Xeon)."]}